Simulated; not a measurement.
{"formula": "Rb8Ni3O8", "space_group": "C2/m", "property": "Bader charges", "method": {"name": "r²SCAN+U (U = 2.4 eV on Ni), with Bader's analysis of the density", "program": "our DFT code", "known_error": "In our tests on over 100 crystals, our DFT code's and VASP's mean charges of an element differed by 0.01 e in the median, and by about 0.3 e at most, in perchlorates, where our DFT code's match a calculation with all the electrons."}, "notes": ["Sites are numbered by element in the order of the structure's list, and are given only where an element's atoms differ by 0.05 e or more.", "A Bader charge is not an oxidation state: in a salt it's usually smaller, and in an alloy it also counts how the atoms share the space.", "Our own script averages the atoms' charges, and gives any maximum of the density on a bond between two like atoms of a non-metal or metalloid to those atoms.", "The remaining notes are on the crystal's structure and ground state.", "In our tests on oxides, the gap in r²SCAN with a U missed measured ones by 0.5 eV on average, and was about as often too wide as too narrow.", "r²SCAN+U can choose the wrong magnetic order, or give one to a crystal that really has none."], "structure": {"cell": {"a": 19.955, "b": 5.694, "c": 8.078, "beta": 107.04}, "sites": [["Rb", "4i", 0.1058, 0, 0.4576], ["Rb", "4i", 0.1687, 0, 0.9644], ["Rb", "4i", 0.304, 0, 0.7011], ["Rb", "4i", 0.4751, 0, 0.2595], ["Ni", "2a", 0, 0, 0], ["Ni", "4i", 0.3114, 0, 0.2922], ["O", "4i", 0.0191, 0, 0.8099], ["O", "4i", 0.2299, 0, 0.334], ["O", "4i", 0.3245, 0, 0.0887], ["O", "4i", 0.3885, 0, 0.4794]], "relaxed_in": "r²SCAN+U (U = 2.4 eV on Ni)", "starting_structure": "a calculated one from the Alexandria database"}, "values": {"mean_charges_e": {"Rb": 0.83, "Ni": 0.99, "O": -1.2}, "charges_of_unlike_sites_e": {"Ni1": 0.7, "Ni2": 1.13, "O1": -1.19, "O2": -1.19, "O3": -1.17, "O4": -1.25}, "mean_basin_volumes_Å3": {"Rb": 27.8, "Ni": 18.9, "O": 19.1}}, "ground_state": {"method": "r²SCAN+U", "program": "our DFT code", "energy_above_hull_meV_per_atom": 25, "magnetic_order": "antiferromagnetic"}, "run_times": {"this_property": ["Our DFT code, r²SCAN+U single point with Bader charges (38 atoms, 60 k-points, spin-polarised): 3.1 min on 16 vCPUs (Intel Xeon)."]}}